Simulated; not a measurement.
{"material": "amorphous In₃₇Mg₂₇Sn₁₉W₁₇ oxide", "nominal_atomic_percent": {"In": 13.63, "Mg": 9.94, "O": 63.17, "Sn": 7.0, "W": 6.26}, "how_its_cells_were_made": "The learned potential PET-MAD-S 1.6 cooled 6 melts of about 100 atoms (starting temperature 3000 to 3400 K) at 65 to 75 K/ps, with its pressure corrected to DFT's, to 45% of their starting temperature, and then to 300 K in a few ps. VASP, in r²SCAN+rVV10 without spin, then relaxed each glass's atoms and volume at 0 K. Springs kept the hot anions from pairing. So fast a quench leaves more disorder than a real glass has, and the composition may really crystallise or unmix.", "cell": "Number 1 of 6. One cell's values scatter about the glass's.", "atoms_in_the_cell": {"In": 14, "Mg": 10, "O": 63, "Sn": 7, "W": 6}, "structure": {"method": "A learned potential's quench, last relaxed in r²SCAN+rVV10 by our DFT code.", "cubic_cell_side_angstrom": 10.912, "positions_angstrom": {"In": [[10.46, 10.11, 8.05], [9.09, 4.59, 4.75], [5.13, 7.59, 8.24], [10.6, 6.53, 10.22], [7.35, 10.02, 2.22], [1.57, 9.11, 3.05], [7.23, 5.13, 8.16], [2.15, 5.55, 1.81], [8.0, 8.35, 9.96], [2.73, 8.6, 0.22], [4.24, 3.55, 9.59], [6.89, 10.02, 6.71], [1.25, 3.08, 10.39], [5.73, 5.23, 3.0]], "Mg": [[5.54, 10.24, 10.38], [3.45, 0.91, 1.2], [6.93, 7.3, 5.39], [8.92, 1.6, 3.17], [2.23, 9.0, 6.55], [10.13, 3.75, 1.65], [1.08, 2.27, 6.98], [6.1, 1.98, 4.39], [9.37, 1.88, 9.59], [9.89, 7.34, 7.12]], "O": [[8.4, 2.97, 7.77], [9.56, 10.91, 2.01], [0.6, 4.81, 0.62], [7.47, 5.91, 4.09], [5.87, 3.21, 2.7], [10.77, 8.16, 3.6], [4.64, 3.25, 5.17], [8.21, 8.54, 3.41], [1.16, 0.13, 4.08], [5.45, 1.05, 0.79], [1.71, 7.05, 10.1], [5.81, 3.54, 8.26], [0.39, 6.05, 7.94], [2.02, 2.54, 5.27], [3.96, 10.18, 7.09], [9.27, 7.41, 0.65], [10.75, 0.8, 6.72], [10.47, 2.15, 0.35], [1.39, 0.95, 1.52], [5.72, 8.92, 5.3], [4.33, 5.75, 9.36], [8.92, 0.16, 4.73], [4.2, 5.48, 1.47], [3.11, 2.43, 10.87], [5.59, 8.91, 2.66], [2.98, 8.9, 4.71], [10.24, 0.06, 9.95], [8.32, 2.95, 1.63], [3.16, 7.63, 7.58], [2.71, 1.74, 7.98], [6.68, 1.18, 6.33], [2.69, 5.01, 6.53], [6.4, 9.21, 8.57], [7.27, 9.79, 0.23], [7.09, 1.04, 2.72], [9.16, 5.09, 9.41], [1.7, 10.11, 8.33], [0.77, 9.5, 0.77], [8.16, 2.73, 4.7], [9.79, 5.29, 2.9], [6.83, 6.62, 9.64], [5.11, 0.79, 8.96], [0.14, 8.83, 6.36], [3.41, 10.47, 10.33], [8.41, 0.31, 7.92], [6.17, 6.41, 6.93], [9.75, 8.22, 8.88], [10.82, 2.56, 3.17], [6.79, 6.37, 1.58], [8.39, 8.5, 6.17], [4.31, 5.81, 4.42], [0.04, 2.77, 8.68], [5.9, 3.86, 0.17], [7.5, 1.88, 10.25], [2.31, 7.54, 1.96], [3.1, 2.03, 2.87], [10.45, 3.44, 6.04], [2.12, 4.44, 3.57], [4.73, 8.17, 10.57], [4.85, 0.37, 4.29], [2.3, 4.19, 8.99], [8.91, 5.63, 6.64], [3.34, 10.05, 2.35]], "Sn": [[10.12, 4.38, 7.8], [9.7, 9.26, 4.8], [2.38, 6.05, 8.44], [5.4, 6.31, 0.12], [6.74, 1.77, 8.33], [8.6, 6.82, 2.44], [8.98, 1.61, 6.23]], "W": [[6.62, 2.44, 1.11], [4.53, 9.61, 3.93], [3.29, 0.15, 8.48], [10.83, 0.21, 0.78], [3.33, 4.41, 4.99], [1.54, 1.83, 3.66]]}}, "density": {"method": "The volume that VASP's r²SCAN+rVV10 gave after the learned potential's quench.", "known_error": "It was 4% from the measured density (root mean square) in 45 oxide glasses and dense films.", "g_per_cm3": 6.12}, "thermal_conductivity": {"method": "Calculated by the harmonic theory of Allen and Feldman, in r²SCAN+rVV10 without spin, by our plane-wave PAW DFT code. That relaxed the cell's atoms again at its volume, to 0.003 eV/Å, and found its force constants by perturbation theory, at 500 eV and Γ. They were interpolated to 4×4×4 wavevectors, with the long-ranged forces of the Born charges. A mode's diffusivity sums its couplings to the others by the heat flux, and we gave that sum's delta function a Gaussian's standard deviation of 1.1 meV, which is four spacings of the lower half of the modes. The modes have Bose–Einstein statistics, and the structure is frozen at every temperature. Anharmonicity, the long free paths of sound waves, any electrons' heat and a film's interfaces are left out.", "known_error": "It usually reads low, and it failed its check on films. For about 55 bulk oxide glasses at room temperature, it gave a median 0.8 of the measured value, and 0.65 to 1.1 for eight in ten. About a quarter of those were measured as diffusivities, which we multiplied by our own heat capacities. For 19 oxide and nitride films the median was 0.8 too, but that range was 0.5 to 1.6, and it predicted the changes between one laboratory's films no better than assuming none. In–Zn and In–Ga–Zn oxides read 0.45 to 0.75, and no oxide of Hf or Zr could be checked. Other temperatures are nearly unchecked, and the cold values can be much lower still, as Si₃N₄'s was at 100 K.", "at_300_k_w_per_m_k": 0.712, "along_x_y_and_z_at_300_k_w_per_m_k": [0.753, 0.663, 0.719], "by_temperature_w_per_m_k": {"100 K": 0.393, "150 K": 0.521, "200 K": 0.609, "250 K": 0.67, "300 K": 0.712, "400 K": 0.764, "500 K": 0.792, "600 K": 0.809}}, "dielectric_response": {"method": "Perturbation theory in r²SCAN+rVV10 by our DFT code, on a shifted 2×2×2 mesh, with the ions' part from the harmonic modes at Γ. One soft mode can dominate that part in a cell.", "known_error": "These weren't themselves checked against measurements. In 356 oxide cells both constants were a median 2% above those of a method in VASP, whose static constant erred by about 25% against measured oxides. That one was 1.6 to 1.8 times too high for five of nine films with much La or Zr, and only 0.4 to 0.6 of the four highest measured constants, those of Nb₂O₅, SrTa₂O₆, LaLuO₃ and a bismuth borate.", "electronic_dielectric_constant": 3.9, "static_dielectric_constant": 18.2, "mean_born_charges_e": {"In": 3.27, "Mg": 2.23, "O": -2.02, "Sn": 3.98, "W": 5.2}}, "run_times": ["r²SCAN+rVV10 relaxation, perturbation theory with a field and Allen–Feldman sums in our DFT code (100 atoms): 637 s on 16 vCPUs (AMD EPYC)."]}